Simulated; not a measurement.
{"series": "Splitting the dimer of CuZ, in the gas", "what_changes": "the ligand Z", "about": "These values are gathered from the members' own records, and the series may have further members that aren't given here. A pair of members is compared in the methods that have both. The methods disagree on it if two put it in opposite orders, each by more than any stated margin, and it's otherwise too close to tell if one is within that margin. Signs are counted likewise. A percentage is null where the mean size is within the margin. Agreement between methods doesn't show that they're right.", "quantities": [{"quantity": "the reaction's enthalpy at 298 K, in kJ/mol", "methods_and_checks": ["Single points, in Gaussian bases, on PBE0-D3(BJ) structures, with shared vibrational and spin–orbit terms. CCSD(T) is in a triple-zeta basis, with MP2's correction to quadruple zeta. A member may never have been made. The check that follows covers only the members that are marked as within it. On 20 measured enthalpies of splitting dimers (halides of Li, Na, K, Al, Ga, In, Sn and Fe, and Al2Me6), ωB97M-V is off by a mean of 5 kJ/mol (3.1%), and passes the marks that were set beforehand."], "members": [{"member": "CuH (Z = H)", "note": "The dimer is bridged by 1 H.", "ωB97M-V": 119.8, "PBE0-D3(BJ)": 124.7, "r²SCAN-D4": 145.0, "ωB97M(2)": 144.5, "CCSD(T)": 140.1}, {"member": "CuMe (Z = Me)", "note": "The dimer is bridged by 1 Me. ωB97M-V's reaction energy is 31 kJ/mol below CCSD(T)'s 138 (both electronic), so the main value is unsure.", "ωB97M-V": 103.7, "PBE0-D3(BJ)": 106.5, "r²SCAN-D4": 126.5, "ωB97M(2)": 128.1, "CCSD(T)": 135.0}, {"member": "CuEt (Z = Et)", "note": "No ligand's usual donor atom bridges the dimer, which other contacts hold together. ωB97M-V's reaction energy is 39 kJ/mol below CCSD(T)'s 148 (both electronic), so the main value is unsure.", "ωB97M-V": 110.6, "PBE0-D3(BJ)": 108.4, "r²SCAN-D4": 133.1, "ωB97M(2)": 140.0, "CCSD(T)": 149.3}, {"member": "CuF (Z = F)", "note": "The dimer is bridged by 1 F. ωB97M-V's reaction energy is 29 kJ/mol below CCSD(T)'s 199 (both electronic), so the main value is unsure. CCSD(T) is unsure for CuF, whose T1 diagnostic is 0.040.", "ωB97M-V": 167.5, "PBE0-D3(BJ)": 176.1, "r²SCAN-D4": 210.4, "ωB97M(2)": 187.3, "CCSD(T)": 196.2}, {"member": "CuCl (Z = Cl)", "note": "The dimer is bridged by 2 Cl.", "ωB97M-V": 207.2, "PBE0-D3(BJ)": 208.7, "r²SCAN-D4": 226.5, "ωB97M(2)": 224.7, "CCSD(T)": 222.9}, {"member": "CuBr (Z = Br)", "note": "The dimer is bridged by 2 Br.", "ωB97M-V": 214.4, "PBE0-D3(BJ)": 217.2, "r²SCAN-D4": 235.1, "ωB97M(2)": 234.2, "CCSD(T)": 233.8}, {"member": "CuI (Z = I)", "note": "The dimer is bridged by 2 I.", "ωB97M-V": 223.0, "PBE0-D3(BJ)": 227.4, "r²SCAN-D4": 247.0, "ωB97M(2)": 247.5, "CCSD(T)": 244.3}, {"member": "Cu(NH2) (Z = NH2, amido)", "note": "The dimer is bridged by 2 NH2.", "ωB97M-V": 240.2, "PBE0-D3(BJ)": 234.1, "r²SCAN-D4": 239.1, "ωB97M(2)": 261.6, "CCSD(T)": 257.6}, {"member": "Cu(NMe2) (Z = NMe2, dimethylamido)", "note": "The dimer is bridged by 2 NMe2.", "ωB97M-V": 246.4, "PBE0-D3(BJ)": 238.9, "r²SCAN-D4": 244.1, "ωB97M(2)": 271.0, "CCSD(T)": 268.7}, {"member": "Cu(NEtMe) (Z = NEtMe, ethylmethylamido)", "note": "The dimer is bridged by 2 NEtMe.", "ωB97M-V": 251.6, "PBE0-D3(BJ)": 245.2, "r²SCAN-D4": 251.5, "ωB97M(2)": 276.2, "CCSD(T)": 275.7}, {"member": "Cu(NEt2) (Z = NEt2, diethylamido)", "note": "The dimer is bridged by 2 NEt2. ωB97M-V's reaction energy is 26 kJ/mol below CCSD(T)'s 281 (both electronic), so the main value is unsure.", "ωB97M-V": 246.0, "PBE0-D3(BJ)": 239.6, "r²SCAN-D4": 245.8, "ωB97M(2)": 270.6, "CCSD(T)": 272.3}, {"member": "Cu(OH) (Z = OH, hydroxo)", "note": "The dimer is bridged by 1 OH. ωB97M-V's reaction energy is 29 kJ/mol below CCSD(T)'s 226 (both electronic), so the main value is unsure. CCSD(T) is unsure for Cu(OH), whose T1 diagnostic is 0.041.", "ωB97M-V": 189.4, "PBE0-D3(BJ)": 195.8, "r²SCAN-D4": 222.9, "ωB97M(2)": 212.0, "CCSD(T)": 218.5}, {"member": "Cu(OMe) (Z = OMe, methoxo)", "note": "The dimer is bridged by 1 OMe. ωB97M-V's reaction energy is 33 kJ/mol below CCSD(T)'s 231 (both electronic), so the main value is unsure. CCSD(T) is unsure for Cu(OMe), whose T1 diagnostic is 0.041.", "ωB97M-V": 190.6, "PBE0-D3(BJ)": 195.3, "r²SCAN-D4": 222.0, "ωB97M(2)": 215.7, "CCSD(T)": 223.9}, {"member": "Cu(OEt) (Z = OEt, ethoxo)", "note": "The dimer is bridged by 1 OEt. ωB97M-V's reaction energy is 35 kJ/mol below CCSD(T)'s 255 (both electronic), so the main value is unsure.", "ωB97M-V": 216.7, "PBE0-D3(BJ)": 218.3, "r²SCAN-D4": 243.4, "ωB97M(2)": 245.2, "CCSD(T)": 251.5}, {"member": "Cu(OiPr) (Z = OiPr, isopropoxo)", "note": "The dimer is bridged by 1 OiPr. ωB97M-V's reaction energy is 35 kJ/mol below CCSD(T)'s 256 (both electronic), so the main value is unsure.", "ωB97M-V": 217.3, "PBE0-D3(BJ)": 219.0, "r²SCAN-D4": 243.5, "ωB97M(2)": 245.6, "CCSD(T)": 252.6}, {"member": "Cu(OtBu) (Z = OtBu, tert-butoxo)", "note": "The dimer is bridged by 1 OtBu. ωB97M-V's reaction energy is 35 kJ/mol below CCSD(T)'s 260 (both electronic), so the main value is unsure.", "ωB97M-V": 222.1, "PBE0-D3(BJ)": 224.5, "r²SCAN-D4": 249.2, "ωB97M(2)": 250.4, "CCSD(T)": 257.0}, {"member": "Cu(OAc) (Z = OAc, acetato)", "note": "The dimer is bridged by 2 OAc. ωB97M-V's reaction energy is 32 kJ/mol below CCSD(T)'s 393 (both electronic), so the main value is unsure.", "ωB97M-V": 351.7, "PBE0-D3(BJ)": 366.3, "r²SCAN-D4": 417.0, "ωB97M(2)": 395.2, "CCSD(T)": 383.8}, {"member": "Cu(Me-amd) (Z = Me-amd, N,N'-dimethylacetamidinato)", "note": "The dimer is bridged by 2 Me-amd. ωB97M-V's reaction energy is 43 kJ/mol below CCSD(T)'s 452 (both electronic), so the main value is unsure.", "ωB97M-V": 397.0, "PBE0-D3(BJ)": 413.0, "r²SCAN-D4": 461.8, "ωB97M(2)": 447.9, "CCSD(T)": 439.9}, {"member": "Cu(iPr-fmd) (Z = iPr-fmd, N,N'-diisopropylformamidinato)", "note": "The dimer is bridged by 2 iPr-fmd. Without the double hybrid the functionals' values of the reaction energy still span 66 kJ/mol, and no CCSD(T) decides between them.", "ωB97M-V": 440.9, "PBE0-D3(BJ)": 458.4, "r²SCAN-D4": 506.4, "ωB97M(2)": 492.0}, {"member": "Cu(iPr-amd) (Z = iPr-amd, N,N'-diisopropylacetamidinato)", "note": "The dimer is bridged by 2 iPr-amd. Without the double hybrid the functionals' values of the reaction energy still span 64 kJ/mol, and no CCSD(T) decides between them.", "ωB97M-V": 393.8, "PBE0-D3(BJ)": 409.6, "r²SCAN-D4": 457.5, "ωB97M(2)": 442.2}, {"member": "Cu(triaz) (Z = triaz, 1,3-diisopropyltriazenido)", "note": "The dimer is bridged by 2 triaz. Without the double hybrid the functionals' values of the reaction energy still span 62 kJ/mol, and no CCSD(T) decides between them.", "ωB97M-V": 402.5, "PBE0-D3(BJ)": 417.2, "r²SCAN-D4": 464.4, "ωB97M(2)": 454.9}], "agreement": {"margin": 4.0, "all methods": {"on_each_member's_sign": {"agree": 21, "disagree": 0}, "on_each_pair's_order": {"agree": 181, "disagree": 8, "too_close_to_tell": 21}}, "PBE0-D3(BJ) against ωB97M-V": {"on_each_member's_sign": {"agree": 21, "disagree": 0}, "on_each_pair's_order": {"agree": 202, "disagree": 0, "too_close_to_tell": 8}, "mean_difference": 4.37, "mean_absolute_difference_as_percent_of_the_mean_size": 2.9, "mean_absolute_difference_in_changes_between_members_as_percent_of_their_mean_size": 8.3}, "r²SCAN-D4 against ωB97M-V": {"on_each_member's_sign": {"agree": 21, "disagree": 0}, "on_each_pair's_order": {"agree": 185, "disagree": 5, "too_close_to_tell": 20}, "mean_difference": 30.5, "mean_absolute_difference_as_percent_of_the_mean_size": 12.6, "mean_absolute_difference_in_changes_between_members_as_percent_of_their_mean_size": 23.6}, "ωB97M(2) against ωB97M-V": {"on_each_member's_sign": {"agree": 21, "disagree": 0}, "on_each_pair's_order": {"agree": 201, "disagree": 0, "too_close_to_tell": 9}, "mean_difference": 30.2, "mean_absolute_difference_as_percent_of_the_mean_size": 12.3, "mean_absolute_difference_in_changes_between_members_as_percent_of_their_mean_size": 11.0}, "CCSD(T) against ωB97M-V": {"on_each_member's_sign": {"agree": 18, "disagree": 0}, "on_each_pair's_order": {"agree": 141, "disagree": 3, "too_close_to_tell": 9}, "mean_difference": 28.2, "mean_absolute_difference_as_percent_of_the_mean_size": 13.0, "mean_absolute_difference_in_changes_between_members_as_percent_of_their_mean_size": 11.6}}}]}